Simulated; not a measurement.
{"molecule": "Ni(CO)2(OH2)", "what": "The cross section and rate for the ionisation of aquadicarbonylnickel by electrons, with its polarisability, in the gas", "formula": "C2H2NiO3", "ligands": {"CO": "carbonyl", "OH2": "aqua"}, "about": "Each species is calculated as one molecule in vacuum, in its lowest form found. Molecules are chosen to fill series, and some have never been made.", "series": ["The ions of Ni(CO)2L (L neutral), in the gas"], "method": {"structure": "The lowest form found of the neutral, a singlet, from starts that the learned potential OrbMol-v2 proposed. It was relaxed in ωB97X-D3(BJ), in PySCF.", "cross_section": "The binary-encounter-Bethe (BEB) model of Kim and Rudd (Phys. Rev. A 50, 3954), a formula with no fitted constant, on the binding and kinetic energies of Hartree–Fock orbitals from PySCF 2.15.1. Those are in def2-TZVP. The level with the largest share (87%) of the orbital that ωB97X-D3(BJ)'s ion lacks is moved to ωB97M-V's vertical ionisation energy, as is any that lies above that, and the others keep Hartree–Fock's energies, which are often too deep. The rates depend strongly on those levels, so they're rougher than the peak. It's the total over all the ions that a collision gives, but leaves out excitation followed by autoionisation. Orbitals of like energies are listed together. Atoms beyond Ne have that basis uncontracted, and SBKJC core potentials, after Huo and Kim (Chem. Phys. Lett. 319, 576). Ionisation from those cores is left out.", "on_G₀W₀'s_levels": "The same sum, on ωB97X-D3(BJ)'s orbitals in that basis, with their binding energies from PySCF's G₀W₀ (density-fitted, by analytic continuation), and with no level moved. Each estimates a band of the photoelectron spectrum, without spin–orbit coupling, though beyond about 20 eV a real band often breaks up into satellites. Levels that DFT puts deeper than 40 eV only keep DFT's energies, and are marked so. A level's make-up is Löwdin's, in the free atoms' orbitals.", "dipole_and_polarisability": "ωB97M-V without its VV10 term, in PySCF, with all electrons in x2c-TZVPPall and diffuse functions. The polarisability is the electronic part alone, from the dipole in small static fields."}, "checks_against_measurements": ["On 1 measured peak cross section of a transition metal's compound, BEB on Hartree–Fock's levels is off by 0.30 Å² (2.0%), but that is too few to judge. BEB on G₀W₀'s levels is off by 9.7%.", "The rates, and the cross sections away from the peak, aren't checked.", "On 23 measured first photoelectron bands of transition metals' compounds (mostly closed shells), G₀W₀ is off by a mean of 0.25 eV (2.6%) and at most 0.7 eV, which passes the limit of 5% that was set beforehand. Their deeper levels aren't checked.", "On 16 measured polarisabilities (of hydrides, halides, three metallocenes and OsO4), ωB97M-V is off by a mean of 0.31 Å³ (3.6%), which passes the limit of 6% that was set beforehand, as do its trends. It had no case like this one, so this counts as unchecked."], "doubts": ["Some of these results are doubtful; see the notes after them."], "vertical_ionisation_energy_eV": {"ωB97M-V": 7.18, "PBE0-D3(BJ)": 7.32, "r²SCAN-D4": 7.87, "B2GP-PLYP-D3(BJ)": 8.98, "CCSD(T)": 7.74}, "Hartree–Fock_orbitals_[binding_eV,kinetic_eV,electrons]": [[8.1, 149.5, 2], [9.8, 172.8, 2, "moved to the ionisation energy"], [10.6, 207.9, 2], [10.9, 205.6, 2], [11.2, 220.3, 2], [15.8, 63.5, 2], [16.4, 67.7, 2], [16.5, 54.4, 6], [16.7, 66.2, 2], [17.2, 60.5, 2], [18.1, 58.1, 2], [21.1, 69.5, 4], [21.3, 49.2, 2], [38.5, 71.6, 2], [40.1, 77.5, 4], [84.0, 125.4, 6], [129.8, 66.1, 2], [308.7, 436.2, 4], [561.2, 794.4, 6]], "BEB_cross_section_Å²": {"8 eV": 0.0595, "10 eV": 0.335, "12 eV": 0.692, "15 eV": 1.28, "20 eV": 2.77, "30 eV": 6.0, "50 eV": 9.35, "70 eV": 10.7, "100 eV": 11.3, "200 eV": 10.3, "500 eV": 6.89, "1000 eV": 4.44}, "its_peak": {"eV": 107, "Å²": 11.3}, "BEB_rate_coefficient_for_Maxwellian_electrons_m³_per_s": {"kT = 2 eV": {"value": 3.9e-16, "with_the_methods'_highest_and_lowest_ionisation_energies": [1.9e-16, 3.9e-16]}, "kT = 3 eV": {"value": 2.2e-15, "with_the_methods'_highest_and_lowest_ionisation_energies": [1.4e-15, 2.2e-15]}, "kT = 5 eV": {"value": 1.2e-14, "with_the_methods'_highest_and_lowest_ionisation_energies": [9.5e-15, 1.2e-14]}, "kT = 10 eV": {"value": 6.2e-14, "with_the_methods'_highest_and_lowest_ionisation_energies": [5.5e-14, 6.2e-14]}}, "on_G₀W₀'s_levels": {"G₀W₀_levels_[binding_eV,kinetic_eV,electrons,make-up]": [[7.3, 173.5, 2, "68% Ni 3d"], [7.4, 209.7, 2, "89% Ni 3d"], [7.5, 216.6, 2, "92% Ni 3d"], [7.6, 173.3, 2, "70% Ni 3d"], [7.9, 201.2, 2, "87% Ni 3d"], [14.2, 71.5, 2, "33% C 2s, 26% C 2p"], [14.3, 64.6, 2, "95% O 2p"], [15.2, 55.6, 8, "66% O 2p, 30% C 2p"], [15.2, 64.5, 2, "37% O 2p, 21% C 2p"], [16.7, 59.2, 2, "76% O 2p"], [18.3, 68.9, 4, "49% O 2p, 22% C 2s"], [20.5, 50.4, 2, "70% O 2p, 28% H 1s"], [34.0, 76.5, 6, "62% O 2s"], [72.2, 125.2, 6, "99% Ni 3p", "DFT's"], [113.1, 65.9, 2, "98% Ni 3s", "DFT's"], [282.1, 435.4, 4, "100% C 1s", "DFT's"], [524.6, 793.8, 6, "100% O 1s", "DFT's"]], "BEB_cross_section_Å²": {"8 eV": 0.139, "10 eV": 0.768, "12 eV": 1.36, "15 eV": 2.16, "20 eV": 4.45, "30 eV": 8.23, "50 eV": 12.0, "70 eV": 13.4, "100 eV": 13.9, "200 eV": 12.4, "500 eV": 8.28, "1000 eV": 5.31}, "its_peak": {"eV": 101, "Å²": 13.9}, "BEB_rate_coefficient_for_Maxwellian_electrons_m³_per_s": {"kT = 2 eV": 7.8e-16, "kT = 3 eV": 4e-15, "kT = 5 eV": 1.9e-14, "kT = 10 eV": 8.9e-14}, "agreement": "Its first level, at 7.29 eV, is 1% above ωB97M-V's vertical ionisation energy without its spin–orbit shift. Its peak is 23% above that on Hartree–Fock's levels, and its rate at kT = 3 eV is 82% above theirs."}, "in_ωB97M-V": {"dipole_moment_D": 5.17, "mean_polarisability_Å³": 9.98}, "atoms_in_ωB97X-D3(BJ)_Å": "Ni 0.000 0.000 0.000; C 0.352 -1.714 -0.197; O 0.719 -2.784 -0.360; C 1.212 1.242 -0.296; O 2.092 1.937 -0.518; O -1.908 0.577 0.631; H -1.966 1.417 1.094; H -2.400 -0.069 1.144", "notes_on_the_results": {"doubts": ["ωB97M-V is 0.55 eV from CCSD(T) for the vertical ionisation energy, so the main value is unsure.", "CCSD(T) is unsure, since its triples move it by 0.99 eV for the vertical ionisation energy.", "The double hybrid lies 1.11 eV outside the other functionals' range for the vertical ionisation energy. Either side may be wrong, as where one determinant describes a species badly."]}, "run_times": ["ωB97X-D3(BJ) relaxations of a neutral species, with its vibrations, and its single points in four functionals and with spin–orbit coupling, and its ions at that structure, its Hartree–Fock orbitals and its dipole in small fields, in PySCF (8 atoms): 695 s on 4 vCPUs (AMD EPYC).", "ωB97X-D3(BJ) single points of a neutral and its cation, with the neutral's Hartree–Fock orbitals and G0W0 levels, in PySCF (8 atoms): 93 s on 4 vCPUs (Intel Xeon)."]}